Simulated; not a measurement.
{"formula": "C6H5K2NaO7", "space_group": "P-1", "property": "point defect", "of": {"defect": "Na vacancy"}, "method": {"name": "HSE06 supercell at one k-point, with the atoms held where r²SCAN+rVV10 left them after a search in PBEsol, and corrected for its size", "program": "VASP 6.6.1, with our DFT code for the band gap and the permittivities, and pydefect 0.10.1 for the correction"}, "notes": ["Charges from +3 to −1 were calculated, in a supercell of 126 atoms whose images lie 9.8 Å apart. There, at one mean-value k-point, away from Γ, VASP relaxed 17 defect structures with PBEsol, and then, with r²SCAN+rVV10, the best at each charge that the defect held. A relaxation stops, often at its first step in the second functional, once it is predicted to gain under 4 meV more in the first or 8 meV in the second, and that gain is counted. One that runs out of steps may have up to 50 meV left. The size correction (after Kumagai and Oba) uses a static permittivity of 4.3 to 5.7 by axis.", "Only the nearest neighbours are listed, so longer bonds may be left out.", "The remaining notes are on the crystal's structure and ground state.", "The gap in r²SCAN+rVV10 is typically 20 to 30% too narrow, by our tests."], "caution": "Some of these results are doubtful; see the notes after them.", "values": {"host_band_gap_eV": 6.24, "stable_charges": null, "transition_levels": [{"charges": "+3/+1", "above_valence_band_eV": null, "below_conduction_band_eV": null}, {"charges": "+1/-1", "above_valence_band_eV": null, "below_conduction_band_eV": null}]}, "structure": {"cell": {"a": 5.444, "b": 7.608, "c": 11.073, "alpha": 82.37, "beta": 88.73, "gamma": 83.83}, "sites": [["K", "2i", 0.2363, 0.4572, 0.1369], ["K", "2i", 0.2511, 0.635, 0.4129], ["Na", "2i", 0.2481, 0.1289, 0.4038], ["H", "2i", 0.0084, 0.8225, 0.8172], ["H", "2i", 0.0419, 0.1187, 0.8671], ["H", "2i", 0.2643, 0.0016, 0.9697], ["H", "2i", 0.2761, 0.7025, 0.8853], ["H", "2i", 0.3482, -0.0253, 0.192], ["C", "2i", 0.2041, 0.7845, 0.8023], ["C", "2i", 0.2392, 0.0775, 0.8785], ["C", "2i", 0.2374, 0.6733, 0.6962], ["C", "2i", 0.2709, 0.0563, 0.656], ["C", "2i", 0.3333, 0.9546, 0.7839], ["C", "2i", 0.3759, 0.2429, 0.8767], ["O", "2i", 0.0493, 0.0673, 0.6227], ["O", "2i", 0.0462, 0.6206, 0.6553], ["O", "2i", 0.2623, 0.3783, 0.9138], ["O", "2i", 0.3999, 0.7667, 0.1588], ["O", "2i", 0.4071, 0.0912, 0.2023], ["O", "2i", 0.4415, 0.1222, 0.5933], ["O", "2i", 0.452, 0.6426, 0.654]], "relaxed_in": "r²SCAN+rVV10", "starting_structure": "a measured one from the Crystallography Open Database"}, "ground_state": {"method": "r²SCAN+rVV10", "program": "our DFT code", "energy_above_hull_meV_per_atom": 104, "magnetic_order": "none"}, "notes_on_the_results": {"notes": ["VASP then ran HSE06 on four of the defect's structures and on the perfect cell, with the atoms held. Those are the states that were stable in r²SCAN or might become so, and the hybrid hasn't tested any other charge. The valence-band top is the perfect cell's highest level, moved by r²SCAN's step from its k-point to the true top, and the gap of 6.2 eV is HSE06's by our DFT code.", "As the Fermi level rises through the gap, the defect's charge seems to go from +3 to +1, then −1. (+3/+1) isn't settled, and came out 0.92 eV above the valence-band top and 5.32 eV below the conduction-band bottom. It takes more than one electron at once (negative U), and there the charge +2 lies 0.82 eV higher. (+1/−1) isn't settled: at a charge of 0, the search for a trapped hole found only one that has at most a quarter of its orbital on any one atom, and whose depth this method can't give. Such a carrier can still be a small polaron that one atom shares with its neighbours. By r²SCAN or r²SCAN+rVV10, with the self-interaction taken out, most that we examined had over two thirds of their orbital on seven atoms. Whatever that state's energy, the charges +1 and −1 cross 2.15 eV above the valence-band top and 4.09 eV below the conduction-band bottom, so the acceptor level is at least that deep. The charge of +1 may not be stable at all, since the state at a charge of 0 may lie lower.", "Counting from the valence-band top, the study from r²SCAN+rVV10's energies, in the same gap, has (+3/+1) at 0.92 eV; (+1/−1) unsettled at 2.13 eV. Not all of that study's levels are settled.", "At a charge of +1, one C atom nearby moves 1.0 Å towards the site, and then has 2 O at 1.17 Å, while one other C atom moves 0.6 Å away from the site, and one H and one O have formed a bond of 1.05 Å. At a charge of +3, one C atom nearby moves 1.2 Å towards the site, and then has 2 O at 1.17 Å, while 3 other C atoms move 0.6 to 0.9 Å, and 4 atoms have between them formed 2 H–O bonds of 1.03 to 1.06 Å. At a charge of −1, its 7 nearest O (at first 2.36 to 2.64 Å away) move by up to 0.5 Å outwards and 0.1 Å inwards, its 2 nearest H (at first 2.78 to 2.81 Å away) move by 0.1 to 0.4 Å inwards, and its nearest C (at first 2.78 Å away) moves by under 0.05 Å on average.", "At a charge of +1, HSE06 leaves a force of 0.8 eV/Å, net of any in the perfect cell, on an atom, so that state might gain up to some tenths of an eV by relaxing.", "HSE06 often makes so wide a gap too narrow, by a few tenths of an eV or, in the widest, by over 2 eV, so levels may lie further from one edge or both than is given, and one just inside the true gap may be missed."], "on_the_method": {"known_error": "This sort of defect wasn't checked systematically, but donors' levels deeper than 0.1 eV were 0.3 eV from measured ones on average, and anion vacancies' 0.5 eV."}}, "run_times": {"this_property": ["Our DFT code, r²SCAN single point, 2 runs (42 atoms): 9 s (24 k-points) and 18 s (100 k-points) on 16 vCPUs (AMD EPYC).", "Our DFT code, r²SCAN single point with band energies, 2 runs (42 atoms, 24 k-points): 18 s (bands at 67 k-points) and 22 s (bands at 110 k-points) on 16 vCPUs (AMD EPYC).", "Our DFT code, HSE06 single point with band energies (42 atoms, 18 k-points, bands at 4 k-points): 4.5 min on 16 vCPUs (Intel Xeon).", "Our DFT code, r²SCAN single point with band energies (42 atoms, 50 k-points, bands at 4 k-points): 30 s on 16 vCPUs (Intel Xeon).", "Our DFT code, r²SCAN DFPT Γ-point phonons, permittivity and Born charges with their ground state (42 atoms, 24 k-points, further k-points of its own for the field's response): 4.9 min on 16 vCPUs (Intel Xeon).", "pydefect, finite-size charge corrections, 42 runs: 2 to 5 s each on 4 vCPUs, summing to 2.0 min.", "Its runs, timed or not, include those on the perfect crystal, and the semilocal search for the defect's structures."]}}